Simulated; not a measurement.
{"formula": "Cs2RbCa2Cl7", "space_group": "I4/mmm", "property": "band gap", "method": {"name": "HSE06, without phonons or spin–orbit coupling, but for the values that name the coupling", "program": "dft"}, "notes": ["Coordinates of k are in the reciprocal axes of the conventional cell."], "structure": {"cell": {"a": 5.331, "c": 27.637}, "sites": [["Cs", "4e", 0, 0, 0.1821], ["Rb", "2a", 0, 0, 0], ["Ca", "4e", 0, 0, 0.4027], ["Cl", "2b", 0, 0, 0.5], ["Cl", "4e", 0, 0, 0.3054], ["Cl", "8g", 0, 0.5, 0.0928]], "relaxed_in": "r²SCAN+rVV10", "starting_structure": "a calculated one from the Alexandria database"}, "values": {"band_gap_eV": 6.49, "gap_type": "indirect", "valence_top_at": "zone-boundary point k = (0.5, 0.5, 0)", "conduction_bottom_at": "Γ", "least_direct_gap_eV": 6.67, "least_direct_gap_at": "Γ", "band_gap_with_spin_orbit_eV": 6.48}, "ground_state": {"method": "r²SCAN+rVV10", "program": "dft", "energy_above_hull_meV_per_atom": 19, "band_gap_eV": 5.73, "magnetic_order": "none"}, "notes_on_the_results": {"notes": ["The gap with spin–orbit coupling is HSE06's, less the 0.01 eV that the coupling takes from the gap in r²SCAN on this structure."], "on_the_method": {"known_error": "In our tests on 19 halides to which it gave over 6 eV, HSE06 was 2 eV narrower than the measured gap on average."}}, "run_times": {"this_property": ["HSE06 single point with band energies (12 atoms, 25 k-points, bands at 5 k-points): 22 s on 16 vCPUs (Intel Xeon).", "r²SCAN single point, 2 runs (12 atoms): 10 s (25 k-points) and 18 s (100 k-points) on 4 vCPUs (Intel Xeon).", "r²SCAN single point with band energies, 2 runs (12 atoms, 25 k-points): 12 s (bands at 7 k-points) and 19 s (bands at 30 k-points) on 4 vCPUs (Intel Xeon).", "r²SCAN+SOC single point with band energies (12 atoms, 25 k-points, with a search for the band edges over many further k-points): 6 s on 16 vCPUs (AMD EPYC).", "Together these used 11 vCPU-minutes.", "Of these, the runs added for a study of the band edges with spin–orbit coupling (methods run: r²SCAN, r²SCAN+SOC) used 5.5 vCPU-minutes.", "A calculation may also rest on runs that weren't added for it."]}}